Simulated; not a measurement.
{"formula": "Tl3Mg2PaTe6", "space_group": "C2/m", "property": "relaxed structure and formation energy", "method": {"name": "r²SCAN+rVV10", "program": "dft", "known_error": "On compounds of Pa to Cm in our tests, with or without rVV10, it missed over 50 measured formation enthalpies by 0.07 to 0.08 eV per atom and 147 volumes by 2.2% on average. Its competing phases and elements may have used any of our builds. Put on one zero, their energies agreed within 0.13 meV per atom in nine of ten, but about one magnetic run in fifty ended in another state."}, "notes": ["A learned potential took the relaxation's first steps, and DFT finished it. No distortion of lower symmetry was looked for, except any that an order of spins or orbitals brings, so the crystal may be unstable against one.", "The values with spin–orbit coupling rest on a further run, with no atom moved. All the others leave it out. With Pa to Cm we haven't tested the coupling's effect on the formation energy against measurement, and it can differ much between functionals and between programs.", "The hull is built from a list of measured and predicted phases of these elements, in the same method. Most of those were relaxed by a learned potential and then loosely by DFT, which in a few left the potential's cell as it was.", "In our tests the cohesive energies of Th to Cm missed by up to 1 eV per atom.", "Without spin–orbit coupling, which lowers free atoms of Tl, Pb, Bi and Po, the cohesive energy is too high.", "A label such as Tl1 counts that element's sites, in the structure's order.", "Our list of phases has no other structure of this formula, so none was compared.", "Few compounds of Pa have been made, so a missing competing phase is likelier than usual.", "Protactinium has no stable isotope, so this crystal is radioactive.", "Without spin–orbit coupling, a narrow gap in r²SCAN+rVV10 of a compound of Sb, Te, Hg or Tl can be too wide as well as too narrow.", "With spin–orbit coupling a gap in r²SCAN+rVV10 is usually too narrow, so it needn't be nearer the real one than the gap without."], "values": {"formation_energy_eV_per_atom": -0.771, "energy_above_hull_meV_per_atom": 0, "cohesive_energy_eV_per_atom": 3.49, "band_gap_eV": 0.81, "gap_is_direct": false, "least_direct_gap_eV": 0.84, "density_g_per_cm3": 7.09, "volume_Å3_per_atom": 32.36, "magnetic_order": "none", "formation_energy_with_spin_orbit_eV_per_atom": -0.746, "band_gap_with_spin_orbit_eV": 0.67, "least_direct_gap_with_spin_orbit_eV": 0.67, "dimensions_of_bonding": 3, "is_polar": false, "nearest_neighbours_Å": {"Mg–Te": 3.0, "Pa–Te": 3.0, "Tl–Te": 3.41}, "neighbours": {"Tl1": "6 Te (2 at 3.41 and 4 at 3.42 Å) [TlTe₆ octahedron, angles 78 to 102°]", "Tl2": "6 Te (2 at 3.41, 2 at 3.43 and 2 at 3.44 Å) [TlTe₆ octahedron, angles 77 to 103°]", "Mg": "6 Te (4 at 3.00 and 2 at 3.01 Å) [MgTe₆ octahedron]", "Pa": "6 Te (4 at 3.00 and 2 at 3.01 Å) [PaTe₆ octahedron]", "Te1": "2 Mg at 3.01 Å, 1 Pa at 3.01 Å and 3 Tl at 3.41 Å", "Te2": "2 Mg at 3.00 Å, 1 Pa at 3.00 Å and 3 Tl (1 at 3.42, 1 at 3.43 and 1 at 3.44 Å)"}, "lowest_mixture_of_other_formulas": [{"formula": "MgTe", "space_group": "P6_3mc", "share_of_atoms": 0.333, "formation_energy_eV_per_atom": -1.029, "structure_is_from": "the Materials Project"}, {"formula": "Tl5Te3", "space_group": "I4/mcm", "share_of_atoms": 0.333, "formation_energy_eV_per_atom": -0.338, "structure_is_from": "the Materials Project"}, {"formula": "TlPa2Te5", "space_group": "I4/mcm", "share_of_atoms": 0.333, "formation_energy_eV_per_atom": -0.913, "structure_is_from": "Alexandria"}], "energy_above_that_mixture_meV_per_atom": -11}, "structure": {"cell": {"a": 7.432, "b": 12.876, "c": 8.484, "beta": 106.94}, "sites": [["Tl", "2a", 0, 0, 0], ["Tl", "4g", 0, 0.335, 0], ["Mg", "4h", 0, 0.1671, 0.5], ["Pa", "2d", 0, 0.5, 0.5], ["Te", "4i", 0.2357, 0, 0.7096], ["Te", "8j", 0.2367, 0.3332, 0.7088]], "relaxed_in": "r²SCAN+rVV10", "before_relaxation": {"source": "a calculated one from the Alexandria database", "space_group": "C2/m", "cell": {"a": 7.504, "b": 13.007, "c": 8.577, "beta": 106.93}, "sites": [["Tl", "2a", 0, 0, 0], ["Tl", "4g", 0, 0.3352, 0], ["Mg", "4h", 0, 0.1672, 0.5], ["Pa", "2d", 0, 0.5, 0.5], ["Te", "4i", 0.2359, 0, 0.7079], ["Te", "8j", 0.2358, 0.3336, 0.7071]]}}, "notes_on_the_results": {"notes": ["Through its 6 Te, each Tl shares edges with 6 Tl, 4 Mg and 2 Pa, and corners with 4 Mg and 2 Pa. Through its 6 Te, Mg shares edges with 6 Tl, 3 Mg and 3 Pa, and corners with 6 Tl. Through its 6 Te, Pa shares edges with 6 Tl and 6 Mg, and corners with 6 Tl.", "The formation energy is relative to hcp Tl, hcp Mg, tetragonal Pa and trigonal Te.", "No moments survive from a start with parallel spins.", "The band gap is indirect, from the zone-boundary point k = (0, 0, 0.5) to the zone-boundary point k = (0, 1, 0.5). The least direct gap lies at the zone-boundary point k = (0, 0, 0.5). Here k is in the reciprocal axes of the conventional cell.", "Spin–orbit coupling changes the gap by at most a third, and on average narrows the direct gaps by under a third of the least one, so the bands are taken not to be inverted by it."]}, "run_times": {"relaxation_and_ground_state": ["The learned potential PET-MAD, first guess at the structure, which DFT may not use (12 atoms): 21 s on 4 vCPUs (AMD EPYC).", "r²SCAN+rVV10 single point, 2 runs (12 atoms): 18 s (40 k-points) and 36 s (3×3×3 k-mesh, spin-polarised) on 4 vCPUs (Intel Xeon).", "r²SCAN+rVV10 relaxation, 2 runs (12 atoms): 7 s (100 k-points, 2 steps) and 15 s (3×3×3 k-mesh, 6 steps) on 16 vCPUs.", "r²SCAN+rVV10 single point with band energies, 2 runs (12 atoms, 80 k-points): 17 s (bands at 44 k-points) and 26 s (bands at 119 k-points) on 16 vCPUs (Intel Xeon).", "r²SCAN+rVV10+SOC single point with band energies, 2 runs (12 atoms, 40 k-points): 22 s (with a search for the band edges over many further k-points) and 23 s (bands at 11 k-points) on 16 vCPUs (Intel Xeon).", "Together these used 34 vCPU-minutes."]}}